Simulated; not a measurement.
{"formula": "BaFeF5", "space_group": "C2/c", "property": "effective masses", "method": {"name": "r²SCAN+U without spin–orbit coupling or phonons, as the bare bands' conductivity masses, averaged over each edge's carriers at 300 K", "program": "The DFT code and BoltzTraP2 26.3.1"}, "notes": ["A carrier's mass is the harmonic mean over directions.", "The distance to the next band is the least at one k-point, among the states within 0.1 eV of the edge.", "The moments are held in their order, which a real crystal may have lost at 300 K. Another order, even of nearly the same energy, can halve or double a heavy mass.", "Values are capped at 50 mₑ. A heavier mass is only rough, and the interpolation's noise can make it far too light.", "These masses can depend strongly on the U, and with the same U two codes differed by a quarter in one of our tests. Real carriers in such a crystal may hop as small polarons, which are left out.", "The remaining notes are on the crystal's structure and ground state.", "In our tests on five chlorides and bromides, the gap in r²SCAN with a U was up to 1.5 eV too narrow. We have tested no fluoride, whose gap may be several eV too narrow.", "r²SCAN+U can choose the wrong magnetic order, or give one to a crystal that really has none."], "caution": "Some of these results are doubtful; see the notes after them.", "structure": {"cell": {"a": 7.471, "b": 7.443, "c": 7.622, "beta": 93.32}, "sites": [["Ba", "4e", 0, 0.4575, 0.25], ["Fe", "4a", 0, 0, 0], ["F", "4e", 0, 0.0834, 0.25], ["F", "8f", 0.0573, 0.2423, 0.5641], ["F", "8f", 0.2514, 0.0515, 0.9976]], "relaxed_in": "r²SCAN+U (U = 2.5 eV on Fe)", "starting_structure": "a calculated one from the Alexandria database"}, "values": {"electron_mass_mₑ": "over 50", "electron_masses_by_direction_mₑ": {"normal to the ab plane": "over 50", "along b": "over 50", "along a": "over 50"}, "electron_density_of_states_mass_mₑ": "over 50", "distance_to_the_next_conduction_band_of_its_spin_eV": 0.0, "hole_mass_mₑ": 18, "hole_masses_by_direction_mₑ": {"at 3° from [10−1]": 11, "along b": 14, "at 2° from [101]": "over 50"}, "hole_density_of_states_mass_mₑ": 12, "effective_density_of_valence_states_at_300_K_per_cm3": 1e+21, "distance_to_the_next_valence_band_of_its_spin_eV": 0.0}, "ground_state": {"method": "r²SCAN+U", "program": "dft", "energy_above_hull_meV_per_atom": 36, "magnetic_order": "antiferromagnetic"}, "notes_on_the_results": {"notes": ["Electrons: 360 mₑ normal to the ab plane, 600 along b and 1200 along a, with a harmonic mean of 560. Their density-of-states mass, with all bands and valleys, is 55 mₑ. Two bands of one spin meet at the edge, to within 5 meV.", "Holes: 11.2 mₑ at 3° from [10−1], 14.2 along b and 110 at 2° from [101], with a harmonic mean of 17.8. Their density-of-states mass, with all bands and valleys, is 11.7 mₑ. At the edge's own wavevector, the next band of its spin lies 0.12 eV lower. Among the states within 0.1 eV of the edge, that vertical distance falls to zero.", "The magnetic cell is twice as large as the crystal's primitive cell. That folds the bands, so the next band can be the same one, brought from another wavevector.", "The remaining notes are on the crystal's structure and ground state.", "The crystal lies 36 meV per atom above another structure of this formula, a measured one (COD 1000122) in space group P2_1/c."], "on_the_method": {"known_error": "We have no test on magnets or on bands as narrow as its electrons' and holes', whose masses depend strongly on the functional and the U, and whose real carriers often hop as small polarons."}}, "run_times": {"this_property": ["r²SCAN+U single point with band energies, 5 runs (28 atoms, 96 k-points, spin-polarised): from 15 s (bands at 1 k-point) to 1.7 min (bands at 320 k-points) on 16 vCPUs (AMD EPYC), summing to 5.1 min.", "BoltzTraP2, band interpolation and Boltzmann transport (28 atoms, 16 bands, 175 irreducible k-points): 5 s on 4 vCPUs (Intel Xeon).", "Together these used 82 vCPU-minutes."]}}